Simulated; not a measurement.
{"formula": "Na3LiZnTeO6", "space_group": "C2", "property": "relaxed structure and formation energy", "method": {"name": "r²SCAN", "program": "dft", "known_error": "On oxides and halides in our tests, it missed measured formation enthalpies by 0.07 eV per atom and volumes by 1% on average. Its competing phases and elements may have used any of our builds. Put on one zero, their energies agreed within 0.13 meV per atom in nine of ten, but about one magnetic run in fifty ended in another state."}, "notes": ["A learned potential took the relaxation's first steps, and DFT finished it. No distortion of lower symmetry was looked for, except any that an order of spins or orbitals brings, so the crystal may be unstable against one.", "The values with spin–orbit coupling rest on a further run, with no atom moved. All the others leave it out.", "The hull is built from a list of measured and predicted phases of these elements, in the same method. Most of those were relaxed by a learned potential and then loosely by DFT, which in a few left the potential's cell as it was.", "A label such as Na1 counts that element's sites, in the structure's order.", "Our list of phases has no other structure of this formula, so none was compared.", "The gap in r²SCAN is typically 20 to 30% too narrow, by our tests."], "values": {"formation_energy_eV_per_atom": -1.752, "energy_above_hull_meV_per_atom": 0, "cohesive_energy_eV_per_atom": 3.88, "band_gap_eV": 3.13, "gap_is_direct": false, "least_direct_gap_eV": 3.17, "density_g_per_cm3": 4.65, "volume_Å3_per_atom": 10.86, "magnetic_order": "none", "formation_energy_with_spin_orbit_eV_per_atom": -1.746, "band_gap_with_spin_orbit_eV": 3.13, "least_direct_gap_with_spin_orbit_eV": 3.17, "dimensions_of_bonding": 3, "is_polar": true, "nearest_neighbours_Å": {"Te–O": 1.94, "Zn–O": 2.13, "Li–O": 2.17, "Na–O": 2.3}, "neighbours": {"Na1, Na2 and Na3": "6 O at 2.30 to 2.51 Å [NaO₆ octahedron, angles 73 to 107°]", "Li": "6 O (2 at 2.17, 2 at 2.18 and 2 at 2.19 Å) [LiO₆ octahedron, angles 78 to 98°]", "Zn": "6 O (2 at 2.13, 2 at 2.14 and 2 at 2.15 Å) [ZnO₆ octahedron, angles 78 to 97°]", "Te": "6 O (2 at 1.94 and 4 at 1.95 Å) [TeO₆ octahedron]", "O1, O2 and O3": "1 Te at 1.94 to 1.95 Å, 1 Zn at 2.13 to 2.15 Å, 1 Li at 2.17 to 2.19 Å and 3 Na at 2.30 to 2.51 Å"}, "shortest_distances_of_other_pairs_Å": {"Na–Na": 2.93, "Li–Zn": 3.05, "Na–Li": 3.15, "Na–Zn": 3.16}, "lowest_mixture_of_other_formulas": [{"formula": "Na4ZnTeO6", "space_group": "C2", "share_of_atoms": 0.75, "formation_energy_eV_per_atom": -1.699, "structure_is_from": "OQMD"}, {"formula": "Li4ZnTeO6", "space_group": "C2", "share_of_atoms": 0.25, "formation_energy_eV_per_atom": -1.871, "structure_is_from": "OQMD"}], "energy_above_that_mixture_meV_per_atom": -10}, "structure": {"cell": {"a": 5.335, "b": 9.2, "c": 5.606, "beta": 108.7}, "sites": [["Na", "2a", 0, 0, 0], ["Na", "2a", 0, 0.3184, 0], ["Na", "2a", 0, 0.6713, 0], ["Li", "2b", 0, 0.1623, 0.5], ["Zn", "2b", 0, 0.8309, 0.5], ["Te", "2b", 0, 0.4961, 0.5], ["O", "4c", 0.2149, 0.6501, 0.706], ["O", "4c", 0.2253, 0.3463, 0.7072], ["O", "4c", 0.2331, 0.4929, 0.2955]], "relaxed_in": "r²SCAN", "before_relaxation": {"source": "a calculated one from the Open Quantum Materials Database", "space_group": "C2", "cell": {"a": 5.333, "b": 9.193, "c": 5.551, "beta": 108.75}, "sites": [["Na", "2a", 0, 0, 0], ["Na", "2a", 0, 0.3167, 0], ["Na", "2a", 0, 0.6737, 0], ["Li", "2b", 0, 0.1626, 0.5], ["Zn", "2b", 0, 0.8316, 0.5], ["Te", "2b", 0, 0.4966, 0.5], ["O", "4c", 0.2191, 0.651, 0.7087], ["O", "4c", 0.2254, 0.3448, 0.7103], ["O", "4c", 0.234, 0.4945, 0.2909]]}}, "notes_on_the_results": {"notes": ["Through its 6 O, each Na shares edges with 6 Na, 2 Li, 2 Zn and 2 Te, and corners with 2 Li, 2 Zn and 2 Te. Through its 6 O, Li shares edges with 6 Na, 3 Zn and 3 Te, and corners with 6 Na. Through its 6 O, Zn shares edges with 6 Na, 3 Li and 3 Te, and corners with 6 Na. Through its 6 O, Te shares edges with 6 Na, 3 Li and 3 Zn, and corners with 6 Na.", "The formation energy is relative to bcc Na, bcc Li, hcp Zn, trigonal Te and O₂ molecules.", "No moments survive from a start with parallel spins.", "The band gap is indirect, from a point near k = (0.25, 1, −0.2) to Γ. The least direct gap lies at Γ. Here k is in the reciprocal axes of the conventional cell."]}, "run_times": {"relaxation_and_ground_state": ["The learned potential PET-MAD, first guess at the structure, which DFT may not use (12 atoms): 23 s on 4 vCPUs (AMD EPYC).", "r²SCAN single point, 3 runs (12 atoms): from 11 s (45 k-points) to 34 s (288 k-points) on 4 vCPUs (Intel Xeon), summing to 70 s.", "r²SCAN relaxation (12 atoms, 84 k-points, 5 steps): 28 s on 4 vCPUs (Intel Xeon).", "r²SCAN single point with band energies (12 atoms, 84 k-points, bands at 151 k-points): 14 s on 16 vCPUs (Intel Xeon).", "r²SCAN single point with band energies (12 atoms, 84 k-points, bands at 48 k-points): 21 s on 4 vCPUs (Intel Xeon).", "r²SCAN+SOC single point with band energies (12 atoms, 45 k-points, bands at 13 k-points): 19 s on 16 vCPUs (Intel Xeon).", "Together these used 18 vCPU-minutes."]}}